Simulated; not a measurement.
{"material": "Ti₃Rh₅ on Ga₂AsSb(001)", "family": "metallic compounds on III–V and II–VI semiconductors", "design": {"semiconductor": "Ga2AsSb", "face": "(001)", "contact": "Ti3Rh5"}, "name": "Ti₃Rh₅ on Ga₂AsSb(001)", "semiconductor": "Ga2AsSb", "semiconductor_face": "(001)", "contact": "Ti3Rh5", "contact_structure": "relaxed from COD 1523696", "contact_space_group": "Pbam", "spin": "none, so any magnetic order is left out", "terminating_element": null, "segregated_element": null, "method": "Periodic cells of alternating semiconductor and contact, each with two interfaces and its own orientation of the contact, which takes the strain. The learned potential PET-MAD chose each cell's endings and arrangement. Our DFT code then relaxed all but the semiconductor's middle in r²SCAN (PAW, 480 eV). A barrier joins r²SCAN's Fermi level to the bulk's HSE06 band edges through the electrostatic potential in that middle, with spin–orbit coupling in the valence edge. It and the interface energy are means of the cell's two interfaces. The interface energy is against the bulk semiconductor and the strained contact, whose strain energy is the learned potential's, at the chemical potentials given, which are in the middle of any range that is left free, and against the pure element for any added atoms. That with no reservoir has each cell at the potentials that favour it least, of those that the two crystals allow with the difference between the two mixed elements held as given. A relaxation has settled once its forces are under 0.12 eV/Å and the next step promises under 0.03 eV, or once they are under 0.35 eV/Å and two steps have gained under 0.03 eV.", "check_against_measurements": {"summary": "This method failed its comparison with measurements on such contacts. Against 47 published barriers of cleanly laid contacts on III–V crystals, nearly all pure metals and two on an antimony-covered face, it was 0.30 eV off (root mean square), and 0.19 eV too low on average. The difference between two contacts on one crystal was 0.22 eV off, which is worse than the 0.17 eV of predicting none, though the difference between two semiconductors under one metal did beat that. These compounds, the ordered alloys and interface energies are unchecked. So these values are this method's, and aren't known to be a real contact's.", "properties": {}}, "notes": ["with one cell, the barrier is that of the arrangement found, and another search could give a different one", "arsenic's chemical potential is against its layers as r²SCAN relaxed them, which lie much further apart than in grey arsenic", "every interface is clean and at 0 K; the search lets the outer 3 to 4 Å of each crystal mix, which for a reactive metal can take up most or all of the contact, as that may be only 11 Å thick", "the search is short and can miss the lowest arrangement, and the barriers have no image lowering or band bending", "the k-mesh is shifted to leave out the zone's centre, so states at a band's very edge aren't sampled; a negative barrier means that the Fermi level lies in the band, and its size is rough", "VASP supplied the band edges' small steps from the k-mesh to the true extrema, and the spin–orbit shift", "the two mixed elements' chemical potentials differ as the energies of formation of GaAs and GaSb do, or as nearly as the contact allows", "Ga₂AsSb is an ordered crystal, which stands for the alloy with equal parts", "a parent compound's calculated gap is 0.2 to 0.4 eV too narrow, so this crystal's is probably narrower than the real alloy's"], "caution": "Some of these results are doubtful; see the notes after them.", "electron_barrier_eV": 0.1, "hole_barrier_eV": 0.31, "hse06_band_gap_eV": 0.41, "interface_energy_J_per_m2": 0.64, "interface_energy_with_no_reservoir_J_per_m2": 0.72, "values_are": "means over the cells", "cells_without_a_result": 0, "barrier_standard_error_eV": 0.14, "barrier_standard_error_is": "from the 0.14 eV by which such a contact's cells usually scatter", "chemical_potentials_against_the_elements_eV": {"Ga": -0.2, "As": -0.63, "Sb": -0.2, "Ti": -1.12, "Rh": -0.67}, "cells": [{"contact_face": "(110)", "contact_strains_percent": [7.0, 1.7], "area_angstrom2": 104.6, "formula": "As24Ga50Rh56Sb24Ti33", "electron_barrier_eV": 0.1, "hole_barrier_eV": 0.31, "interface_energy_J_per_m2": 0.64, "k_mesh": [4, 2, 1], "largest_force_eV_per_angstrom": 0.096, "relaxation_settled": true, "thickest_mixed_layer_angstrom": 0.6, "contact_atoms": 89, "contact_atoms_over_3.6_angstrom_from_the_semiconductors": 48, "structure_from_the_learned_potential": {"lattice_angstrom": [[8.351, 0.0, 0.0], [0.0, 12.527, 0.0], [-0.986, -1.865, 36.162]], "species": ["Rh", "Rh", "Rh", "Rh", "Ti", "Ti", "Rh", "Rh", "Rh", "Rh", "Ti", "Ti", "Ti", "Ti", "Rh", "Rh", "Rh", "Rh", "Ti", "Ti", "Rh", "Rh", "Rh", "Rh", "Ga", "Sb", "Sb", "Sb", "Sb", "Sb", "Sb", "Ga", "Ga", "Ga", "Ga", "Ga", "Ga", "As", "As", "As", "As", "As", "As", "Ga", "Ga", "Ga", "Ga", "Ga", "Ga", "Sb", "Sb", "Sb", "Sb", "Sb", "Sb", "Ga", "Ga", "Ga", "Ga", "Ga", "Ga", "As", "As", "As", "As", "As", "As", "Ga", "Ga", "Ga", "Ga", "Ga", "Ga", "Sb", "Sb", "Sb", "Sb", "Sb", "Sb", "Ga", "Ga", "Ga", "Ga", "Ga", "Ga", "As", "As", "As", "As", "As", "As", "Ga", "Ga", "Ga", "Ga", "Ga", "Ga", "Sb", "Sb", "Sb", "Sb", "Sb", "Sb", "Ga", "Ga", "Ga", "Ga", "Ga", "Ga", "As", "As", "As", "As", "As", "As", "Ga", "Ga", "Ti", "Ga", "Ga", "Ga", "Ga", "Ga", "Rh", "Rh", "Rh", "Ti", "Ti", "Rh", "Rh", "Rh", "Rh", "Rh", "Ti", "Ti", "Ti", "Ti", "Rh", "Rh", "Rh", "Rh", "Ti", "Ti", "Rh", "Rh", "Rh", "Rh", "Ti", "Ti", "Rh", "Rh", "Rh", "Rh", "Ti", "Ti", "Rh", "Rh", "Rh", "Rh", "Ti", "Ti", "Rh", "Rh", "Rh", "Rh", "Ti", "Ti", "Ti", "Ti", "Rh", "Rh", "Rh", "Rh", "Ti", "Ti", "Rh", "Rh", "Rh", "Rh", "Ti", "Ti", "Rh", "Rh", "Rh", "Rh", "Ti", "Ti"], "cartesian_positions_angstrom": [[3.105, 0.813, -14.273], [7.305, 0.733, -14.261], [0.963, 5.603, -14.1], [5.134, 5.612, -14.095], [0.993, 2.652, -13.658], [5.076, 2.663, -13.647], [7.252, 7.623, -13.486], [3.074, 7.618, -13.467], [1.015, 9.634, -13.125], [5.27, 9.648, -13.123], [3.129, 11.066, -12.826], [3.033, 5.054, -12.861], [7.212, 5.039, -12.878], [7.302, 11.258, -12.688], [5.156, 0.122, -12.426], [1.119, 0.12, -12.398], [7.222, 2.626, -12.275], [3.01, 2.604, -12.13], [0.967, 7.351, -12.017], [5.143, 7.383, -12.006], [0.885, 4.675, -11.297], [5.035, 4.692, -11.3], [7.364, 8.942, -11.144], [3.186, 8.962, -11.13], [3.135, 0.418, -10.844], [5.346, 2.128, -10.503], [5.255, 10.556, -10.526], [0.701, 2.049, -10.476], [1.03, 10.57, -10.498], [7.188, 6.238, -10.259], [3.005, 6.242, -10.247], [7.978, 8.48, -8.756], [3.81, 8.487, -8.751], [4.436, 4.227, -8.789], [0.26, 4.248, -8.76], [0.277, -0.009, -8.662], [4.288, -0.014, -8.651], [6.412, 0.006, -7.344], [6.456, 4.171, -7.328], [5.976, 8.374, -7.305], [2.236, 12.519, -7.162], [2.29, 4.151, -7.329], [1.801, 8.362, -7.305], [6.248, 10.452, -5.926], [6.287, 2.094, -5.93], [6.257, 6.275, -5.931], [2.068, 10.403, -5.879], [2.106, 2.112, -5.883], [2.085, 6.264, -5.933], [0.0, 10.439, -4.326], [8.351, 2.088, -4.326], [0.0, 6.264, -4.326], [4.176, 10.439, -4.326], [4.176, 2.088, -4.326], [4.176, 6.264, -4.326], [0.0, 0.0, -2.748], [8.351, 4.176, -2.748], [8.351, 8.351, -2.748], [4.176, 12.527, -2.748], [4.176, 4.176, -2.748], [4.176, 8.351, -2.748], [6.264, 0.0, -1.374], [6.264, 4.176, -1.374], [6.264, 8.351, -1.374], [2.088, 12.527, -1.374], [2.088, 4.176, -1.374], [2.088, 8.351, -1.374], [6.264, 10.439, 0.0], [6.264, 2.088, 0.0], [6.264, 6.264, 0.0], [2.088, 10.439, 0.0], [2.088, 2.088, 0.0], [2.088, 6.264, 0.0], [0.0, 10.439, 1.579], [8.351, 2.088, 1.579], [0.0, 6.264, 1.579], [4.176, 10.439, 1.579], [4.176, 2.088, 1.579], [4.176, 6.264, 1.579], [0.0, 0.0, 3.158], [8.351, 4.176, 3.158], [8.351, 8.351, 3.158], [4.176, 12.527, 3.158], [4.176, 4.176, 3.158], [4.176, 8.351, 3.158], [6.264, 0.0, 4.531], [6.264, 4.176, 4.531], [6.264, 8.351, 4.531], [2.088, 12.527, 4.531], [2.088, 4.176, 4.531], [2.088, 8.351, 4.531], [6.263, 10.414, 5.944], [6.27, 2.103, 5.873], [6.257, 6.271, 5.906], [2.084, 10.414, 5.944], [2.081, 2.103, 5.873], [2.086, 6.271, 5.906], [4.176, 2.184, 7.422], [0.0, 2.162, 7.471], [4.171, 6.313, 7.489], [8.347, 6.312, 7.484], [4.173, 10.301, 7.549], [-0.002, 10.31, 7.582], [4.188, 0.027, 8.805], [0.008, 0.014, 8.909], [4.183, 4.245, 9.063], [0.007, 4.253, 9.07], [4.172, 8.242, 9.288], [-0.004, 8.232, 9.295], [2.152, 0.025, 10.267], [6.221, 0.02, 10.274], [2.092, 4.283, 10.533], [6.268, 4.281, 10.532], [2.082, 8.055, 10.728], [6.254, 8.051, 10.727], [2.119, 10.373, 11.759], [6.258, 10.365, 11.762], [4.18, 0.19, 11.885], [6.248, 2.225, 12.067], [2.115, 2.221, 12.06], [0.009, 0.444, 12.269], [0.007, 4.748, 12.286], [4.184, 4.674, 12.313], [2.114, 6.152, 12.42], [6.252, 6.151, 12.419], [0.01, 10.721, 13.145], [4.19, 7.948, 13.238], [0.017, 7.928, 13.252], [4.185, 10.682, 13.2], [4.18, 2.32, 13.549], [0.006, 2.504, 13.637], [6.208, 0.116, 13.735], [2.163, 0.115, 13.738], [6.258, 4.035, 14.203], [2.11, 4.027, 14.196], [2.095, 10.06, 14.465], [6.282, 10.059, 14.466], [0.011, 5.602, 14.556], [4.183, 5.622, 14.557], [2.096, 7.574, 14.763], [6.276, 7.574, 14.759], [0.009, -0.015, 15.171], [4.186, -0.002, 15.18], [0.016, 9.517, 15.674], [4.19, 9.51, 15.712], [2.106, 2.006, 15.647], [6.257, 2.006, 15.643], [4.183, 3.447, 16.412], [0.009, 3.439, 16.394], [2.097, 5.232, 16.45], [6.268, 5.238, 16.453], [2.084, 11.544, 16.601], [6.288, 11.542, 16.598], [4.195, 7.076, 16.615], [0.009, 7.077, 16.609], [2.098, 8.613, 17.294], [6.291, 8.614, 17.289], [4.186, 0.994, 17.486], [0.012, 0.989, 17.462], [4.188, 10.609, 17.975], [0.021, 10.593, 17.962], [2.094, 2.958, 18.195], [6.273, 2.953, 18.186], [4.188, 5.091, 18.415], [-0.002, 5.092, 18.412], [2.096, 0.423, 18.817], [6.276, 0.419, 18.813], [2.098, 6.632, 18.796], [6.278, 6.669, 18.829], [4.196, 8.21, 19.177], [0.028, 8.208, 19.185], [2.106, 10.364, 19.402], [6.279, 10.368, 19.384], [4.182, 2.759, 19.681], [-0.005, 2.758, 19.676], [4.183, 12.394, 20.154], [0.014, 12.393, 20.141], [2.082, 4.632, 20.303], [6.256, 4.612, 20.297], [4.191, 6.229, 20.982], [-0.0, 6.235, 20.986], [2.13, 8.097, 21.099], [6.302, 8.157, 21.137], [2.073, 1.792, 21.094], [6.247, 1.767, 21.099], [4.21, 9.929, 21.179], [0.016, 9.92, 21.185]]}, "structure_relaxed_in_r2scan": {"lattice_angstrom": [[8.351, 0.0, 0.0], [0.0, 12.527, 0.0], [-0.994, -1.873, 36.175]], "species": ["Rh", "Rh", "Rh", "Rh", "Ti", "Ti", "Rh", "Rh", "Rh", "Rh", "Ti", "Ti", "Ti", "Ti", "Rh", "Rh", "Rh", "Rh", "Ti", "Ti", "Rh", "Rh", "Rh", "Rh", "Ga", "Sb", "Sb", "Sb", "Sb", "Sb", "Sb", "Ga", "Ga", "Ga", "Ga", "Ga", "Ga", "As", "As", "As", "As", "As", "As", "Ga", "Ga", "Ga", "Ga", "Ga", "Ga", "Sb", "Sb", "Sb", "Sb", "Sb", "Sb", "Ga", "Ga", "Ga", "Ga", "Ga", "Ga", "As", "As", "As", "As", "As", "As", "Ga", "Ga", "Ga", "Ga", "Ga", "Ga", "Sb", "Sb", "Sb", "Sb", "Sb", "Sb", "Ga", "Ga", "Ga", "Ga", "Ga", "Ga", "As", "As", "As", "As", "As", "As", "Ga", "Ga", "Ga", "Ga", "Ga", "Ga", "Sb", "Sb", "Sb", "Sb", "Sb", "Sb", "Ga", "Ga", "Ga", "Ga", "Ga", "Ga", "As", "As", "As", "As", "As", "As", "Ga", "Ga", "Ti", "Ga", "Ga", "Ga", "Ga", "Ga", "Rh", "Rh", "Rh", "Ti", "Ti", "Rh", "Rh", "Rh", "Rh", "Rh", "Ti", "Ti", "Ti", "Ti", "Rh", "Rh", "Rh", "Rh", "Ti", "Ti", "Rh", "Rh", "Rh", "Rh", "Ti", "Ti", "Rh", "Rh", "Rh", "Rh", "Ti", "Ti", "Rh", "Rh", "Rh", "Rh", "Ti", "Ti", "Rh", "Rh", "Rh", "Rh", "Ti", "Ti", "Ti", "Ti", "Rh", "Rh", "Rh", "Rh", "Ti", "Ti", "Rh", "Rh", "Rh", "Rh", "Ti", "Ti", "Rh", "Rh", "Rh", "Rh", "Ti", "Ti"], "cartesian_positions_angstrom": [[3.108, 0.789, -14.254], [7.294, 0.762, -14.232], [0.967, 5.572, -14.154], [5.122, 5.589, -14.147], [1.001, 2.671, -13.653], [5.106, 2.681, -13.65], [7.259, 7.589, -13.48], [3.073, 7.589, -13.472], [1.03, 9.633, -13.2], [5.281, 9.641, -13.191], [3.133, 11.061, -12.842], [3.04, 5.04, -12.875], [7.214, 5.064, -12.917], [7.302, 11.273, -12.726], [5.166, 0.129, -12.433], [1.089, 0.115, -12.424], [7.246, 2.659, -12.281], [3.048, 2.586, -12.16], [0.991, 7.332, -12.059], [5.154, 7.36, -12.038], [0.885, 4.657, -11.313], [5.037, 4.68, -11.3], [7.404, 8.928, -11.152], [3.223, 8.913, -11.139], [3.133, 0.393, -10.847], [5.358, 2.111, -10.504], [5.283, 10.552, -10.564], [0.743, 2.024, -10.492], [1.065, 10.584, -10.558], [7.197, 6.24, -10.274], [3.0, 6.255, -10.245], [7.955, 8.526, -8.767], [3.824, 8.56, -8.756], [4.441, 4.244, -8.826], [0.262, 4.25, -8.79], [0.272, -0.029, -8.657], [4.251, -0.048, -8.652], [6.393, 0.0, -7.34], [6.45, 4.17, -7.334], [5.979, 8.384, -7.285], [2.225, 12.512, -7.131], [2.289, 4.162, -7.342], [1.807, 8.385, -7.31], [6.252, 10.462, -5.915], [6.286, 2.086, -5.932], [6.26, 6.269, -5.933], [2.065, 10.4, -5.865], [2.1, 2.124, -5.884], [2.088, 6.274, -5.942], [0.0, 10.439, -4.326], [8.351, 2.088, -4.326], [0.0, 6.264, -4.326], [4.176, 10.439, -4.326], [4.176, 2.088, -4.326], [4.176, 6.264, -4.326], [0.0, 0.0, -2.748], [8.351, 4.176, -2.748], [8.351, 8.351, -2.748], [4.176, 12.527, -2.748], [4.176, 4.176, -2.748], [4.176, 8.351, -2.748], [6.264, 0.0, -1.374], [6.264, 4.176, -1.374], [6.264, 8.351, -1.374], [2.088, 12.527, -1.374], [2.088, 4.176, -1.374], [2.088, 8.351, -1.374], [6.264, 10.439, 0.0], [6.264, 2.088, 0.0], [6.264, 6.264, 0.0], [2.088, 10.439, 0.0], [2.088, 2.088, 0.0], [2.088, 6.264, 0.0], [0.0, 10.439, 1.579], [8.351, 2.088, 1.579], [0.0, 6.264, 1.579], [4.176, 10.439, 1.579], [4.176, 2.088, 1.579], [4.176, 6.264, 1.579], [0.0, 0.0, 3.158], [8.351, 4.176, 3.158], [8.351, 8.351, 3.158], [4.176, 12.527, 3.158], [4.176, 4.176, 3.158], [4.176, 8.351, 3.158], [6.264, 0.0, 4.531], [6.264, 4.176, 4.531], [6.264, 8.351, 4.531], [2.088, 12.527, 4.531], [2.088, 4.176, 4.531], [2.088, 8.351, 4.531], [6.268, 10.415, 5.939], [6.28, 2.101, 5.875], [6.264, 6.267, 5.925], [2.088, 10.415, 5.938], [2.079, 2.102, 5.875], [2.092, 6.267, 5.925], [4.18, 2.214, 7.4], [0.004, 2.145, 7.481], [4.178, 6.315, 7.52], [8.355, 6.303, 7.512], [4.178, 10.292, 7.524], [0.003, 10.286, 7.565], [4.183, 0.038, 8.736], [0.008, -0.022, 8.904], [4.185, 4.236, 9.089], [0.009, 4.23, 9.086], [4.181, 8.263, 9.309], [0.004, 8.236, 9.319], [2.179, 0.024, 10.236], [6.19, 0.026, 10.233], [2.094, 4.225, 10.538], [6.278, 4.226, 10.538], [2.095, 8.103, 10.754], [6.264, 8.104, 10.754], [2.127, 10.412, 11.768], [6.258, 10.415, 11.766], [4.189, 0.166, 11.79], [6.235, 2.197, 12.058], [2.143, 2.194, 12.054], [0.014, 0.489, 12.329], [0.009, 4.8, 12.365], [4.19, 4.666, 12.4], [2.138, 6.096, 12.428], [6.236, 6.101, 12.431], [0.016, 10.749, 13.141], [4.193, 7.923, 13.278], [0.025, 7.942, 13.287], [4.192, 10.761, 13.196], [4.189, 2.29, 13.574], [0.012, 2.544, 13.678], [6.236, 0.134, 13.748], [2.144, 0.134, 13.75], [6.259, 4.065, 14.226], [2.117, 4.06, 14.214], [2.1, 10.042, 14.476], [6.291, 10.045, 14.474], [0.012, 5.621, 14.658], [4.186, 5.66, 14.647], [2.095, 7.577, 14.75], [6.284, 7.578, 14.75], [0.016, -0.029, 15.174], [4.192, 0.024, 15.162], [0.021, 9.594, 15.713], [4.198, 9.578, 15.73], [2.124, 2.016, 15.646], [6.253, 2.011, 15.648], [4.186, 3.433, 16.404], [0.013, 3.429, 16.393], [2.104, 5.264, 16.5], [6.271, 5.269, 16.506], [2.1, 11.572, 16.619], [6.288, 11.572, 16.621], [4.204, 7.149, 16.651], [0.009, 7.152, 16.647], [2.107, 8.62, 17.308], [6.295, 8.634, 17.31], [4.188, 1.007, 17.476], [0.02, 1.011, 17.445], [4.198, 10.614, 17.986], [0.021, 10.604, 17.986], [2.094, 2.966, 18.178], [6.276, 2.975, 18.178], [4.191, 5.081, 18.4], [0.006, 5.078, 18.394], [2.101, 0.408, 18.844], [6.282, 0.423, 18.825], [2.105, 6.634, 18.786], [6.284, 6.673, 18.832], [4.203, 8.212, 19.195], [0.036, 8.215, 19.203], [2.113, 10.318, 19.433], [6.285, 10.334, 19.443], [4.18, 2.747, 19.668], [0.004, 2.748, 19.664], [4.194, 12.34, 20.173], [0.009, 12.349, 20.168], [2.088, 4.634, 20.279], [6.264, 4.628, 20.282], [4.19, 6.167, 20.955], [0.017, 6.165, 20.952], [2.138, 8.052, 21.08], [6.307, 8.105, 21.112], [2.076, 1.784, 21.068], [6.248, 1.762, 21.068], [4.206, 9.913, 21.184], [0.021, 9.91, 21.189]]}}], "notes_on_the_results": {"notes": ["at electron barriers under 0.19 eV the Fermi level is inside r²SCAN's own conduction band, whose electrons may hold the barrier up", "the search could add or remove atoms at the chemical potentials given, as if from a reservoir, and the interface energy includes what that gained; had the two crystals been their only source, with pure elements left over or the alloy's proportions shifted, the same cells would give 0.72 J/m², or less if those elements reacted in turn", "along (001) this ordered alloy is a stack of pure planes, and the search tried only three of each face's four endings, so which parent compound's layer meets the contact, and a surplus of up to a plane, may come from that limit or from only a slight preference"]}, "run_times": ["structure search with the learned potential PET-MAD (187 atoms): 1,161 s on 16 vCPUs (AMD EPYC).", "r²SCAN relaxation in our DFT code (187 atoms): 303 s on 60 vCPUs (AMD EPYC).", "r²SCAN single point in our DFT code (187 atoms): 413 s on 60 vCPUs (AMD EPYC)."]}